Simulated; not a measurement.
{"material": "amorphous SiO₂/largely crystalline HfO₂ with an oxide layer of 75% Ra and 25% Dy", "family": "dipole layers between amorphous silica and largely crystalline hafnia", "design": {"dopant": "Ra", "codopant": "Dy", "share": 25}, "added_cations_1e14_per_cm2": {"Dy": 1.81, "Ra": 5.44}, "method": "Learned potentials made this structure. NEP89 quenched the two films, and PET-MAD relaxed them, and then, with every mass set to 25 u, melted the middle of the stack at 5000 K, held it at 3200 K for 4.5 ps, cooled it to 1400 K in 9 ps and then to 100 K, and relaxed it. r²SCAN in our DFT code at 500 eV (PAW, Γ point, dipole correction) then relaxed it for up to 12 steps, towards 0.12 eV/Å. Atoms tagged 0 stayed where the potentials put them, and those tagged 2 moved as one body. The undoped stacks' and crystalline oxides' values were calculated beforehand in our DFT code, with the same PAW files. A threshold shift is the vacuum step of a blank, which is the same stack with a layer of HfO₂, less this stack's. The learned potential is poor for open 4f shells, so it melted Y in place of Dy, and only the DFT relaxation tells the two apart. There Dy is trivalent, with its 4f electrons held in the core, so their levels are left out of the gap.", "check_against_measurements": "This method missed its check: for six elements, differences between mean shifts were 0.32 V off, where 0.25 was allowed and predicting no change gives 0.44. That supports a large change's direction, and not its size. The other quantities are unchecked. Measured with Dy alone, in other stacks: about −0.25 V from a 1 nm cap, of which an unknown share reached the interface (Van Elshocht et al., Journal of Vacuum Science and Technology B 27, 209, 2009). No measured shift was compared for Ra.", "limits": "There is no silicon channel, gate metal or fixed charge, and the layer was put at the interface by hand. The potentials have no explicit long-range electrostatics. PET-MAD's energies favour large dipoles more than r²SCAN's do, so it probably exaggerates differences between layers. The slab's free faces can set its gap. The melt's height is fixed by an assumed volume for each oxide, which the added thickness mostly repeats.", "note": "This is one small glass. Its step scatters from glass to glass by 0.6 to 1.2 V, depending on the layer, so only the mean of many is a prediction. A state's shares are as our DFT code divides it among the atoms, and another division would give other shares.", "caution": "Some of these results are doubtful; see the notes after them.", "zero_of_the_shifts": "The blank only adds HfO₂ to HfO₂, which should shift nothing, yet its vacuum step lies 0.26 ± 0.05 V from that of the stack with no layer, for an unknown cause. So the zero of these shifts is unsure by about that much, and those from the blank were mostly more negative than the measured ones.", "threshold_shift_of_all_cells_V": {"mean": -1.025, "standard_error": 0.08, "cells": 124, "mean_from_the_stack_with_no_layer": -0.768}, "r2SCAN": {"vacuum_step_hafnia_less_silica_eV": 0.259, "slab_gap_eV": 3.361, "highest_filled_state_shares": {"Si": 0.0, "O": 0.95, "Hf": 0.04, "Ra": 0.0, "Dy": 0.0}, "lowest_empty_state_shares": {"Si": 0.3, "O": 0.62, "Hf": 0.01, "Ra": 0.07, "Dy": 0.0}, "threshold_shift_V": -1.885, "largest_force_left_eV_per_angstrom": 0.081, "dopants": {"Dy": {"effective_coordination_number": 5.34, "oxygen_bond_angstrom": 2.277, "share_of_its_oxygens_on_Si": 0.36, "share_of_its_oxygens_on_Hf": 0.73}, "Ra": {"effective_coordination_number": 5.37, "oxygen_bond_angstrom": 2.738, "share_of_its_oxygens_on_Si": 0.33, "share_of_its_oxygens_on_Hf": 0.73}}, "Si_O_Si_bridges": 45, "oxygens_on_one_Si": 6, "O_O_bonds": 0}, "structure_from_the_learned_potentials": {"cell_angstrom": [10.5, 10.5, 30.0], "elements": "Si Si O O Si O O Si O Si Si Si O O O O Si Si O O O O Si O O O O O Si O Si O O O O O Si O Si O Si O O O O O O O O O Si O Si Si Si Si O Si O O O O O Si Si O O O O O O Si O O O O O O Hf O O O O O Hf O O Hf O Hf O O Hf O O O Hf Hf O Hf Hf O O Hf O O O O Hf Hf O Hf Hf Hf O O O O Hf O O O O O O O Hf O Hf Hf O O Hf O O O O Hf Hf Hf O Hf O O Ra O O O Ra Dy Ra O Ra O O O O Ra Dy O Ra", "tags": "10011110111001011101001010100101101010011100011111101000111000010011101011221221211222222111112112122221121222212121111222111111212221212121112211111111111111111", "positions_angstrom": [[5.976, 3.136, 11.689], [10.06, 7.42, 6.341], [2.42, 7.739, 7.479], [3.469, 7.688, 9.594], [10.25, 0.712, 12.798], [0.586, 3.374, 9.53], [6.402, 5.93, 9.99], [6.4, 3.985, 6.887], [6.774, 0.626, 11.084], [3.116, 1.862, 11.737], [7.127, 0.771, 12.646], [7.18, 6.887, 6.035], [9.618, 8.591, 7.393], [4.681, 2.218, 11.341], [2.889, 2.609, 8.404], [0.832, 9.474, 9.903], [0.766, 3.312, 11.132], [7.529, 4.804, 9.614], [6.654, 5.325, 5.945], [0.141, 4.674, 11.742], [2.307, 5.9, 5.684], [6.117, 7.909, 5.304], [5.118, 5.58, 10.908], [0.992, 3.598, 6.878], [4.187, 4.626, 9.974], [8.722, 7.001, 5.475], [0.34, 7.297, 11.266], [6.251, 1.048, 8.451], [8.091, 9.01, 7.758], [5.482, 4.618, 12.189], [3.432, 8.661, 8.33], [2.42, 0.926, 10.561], [2.916, 1.235, 13.18], [0.709, 1.144, 8.325], [7.104, 3.489, 10.546], [4.889, 4.062, 7.457], [9.75, 6.014, 11.359], [2.571, 5.163, 8.158], [4.986, 8.916, 5.929], [2.718, 8.735, 11.736], [1.663, 0.231, 9.299], [0.442, 9.744, 12.451], [0.806, 8.001, 5.437], [0.138, 6.085, 7.102], [6.625, 2.439, 6.306], [6.357, 10.446, 13.812], [6.81, 2.37, 12.892], [8.794, 6.281, 12.594], [0.0, 1.985, 11.781], [8.947, 5.518, 10.004], [4.087, 8.328, 10.9], [2.778, 10.134, 8.322], [1.079, 8.748, 11.317], [1.266, 2.675, 8.212], [3.678, 4.028, 8.524], [6.469, 0.862, 6.826], [4.694, 7.008, 11.648], [6.545, 10.287, 15.488], [8.1, 9.984, 15.812], [7.447, 4.266, 8.087], [7.717, 10.283, 6.77], [4.834, 8.659, 7.535], [3.55, 8.438, 5.242], [6.374, 10.412, 9.702], [1.484, 5.181, 6.932], [7.299, 7.582, 7.52], [2.307, 3.276, 11.578], [7.608, 9.449, 9.259], [8.667, 0.354, 12.702], [5.354, 0.035, 5.902], [5.081, 9.504, 10.335], [2.321, 7.546, 5.865], [4.844, 1.981, 18.808], [7.74, 2.316, 18.926], [3.696, 4.4, 24.706], [6.142, 7.895, 24.754], [7.764, 0.89, 21.134], [6.462, 6.143, 22.942], [7.578, 0.895, 23.222], [5.13, 7.757, 20.302], [3.741, 6.14, 22.746], [2.854, 10.119, 18.794], [2.697, 7.951, 21.073], [8.995, 9.642, 22.745], [7.579, 4.394, 23.228], [8.949, 7.895, 24.703], [3.695, 0.896, 24.697], [2.33, 7.892, 23.224], [6.137, 0.89, 24.747], [3.88, 2.601, 20.596], [8.04, 10.094, 18.883], [2.855, 10.105, 15.982], [3.923, 9.561, 20.589], [8.233, 7.93, 20.887], [8.943, 0.897, 24.698], [0.437, 1.055, 17.485], [4.018, 6.154, 20.676], [10.243, 6.143, 24.331], [1.2, 3.696, 14.695], [2.33, 4.394, 23.228], [4.995, 9.641, 24.326], [6.46, 2.645, 22.94], [1.215, 9.644, 22.944], [9.377, 4.67, 17.484], [2.266, 2.706, 19.249], [6.141, 4.39, 24.758], [5.08, 0.839, 21.041], [8.989, 2.648, 22.746], [4.992, 6.141, 24.334], [2.327, 0.895, 23.226], [3.74, 2.651, 22.747], [1.483, 4.616, 19.447], [7.582, 7.892, 23.227], [8.836, 2.686, 20.58], [1.211, 6.142, 22.937], [10.216, 1.206, 20.559], [8.631, 3.171, 16.482], [5.28, 9.888, 18.796], [1.273, 0.857, 19.315], [8.947, 4.4, 24.704], [3.743, 9.64, 22.741], [1.21, 2.643, 22.936], [2.537, 0.811, 21.075], [3.006, 5.913, 18.949], [4.916, 4.355, 20.289], [2.5, 4.422, 21.167], [4.18, 0.419, 17.228], [0.951, 4.909, 17.434], [10.242, 9.642, 24.333], [8.987, 6.099, 20.567], [0.892, 7.891, 24.754], [0.886, 0.895, 24.755], [4.992, 2.643, 24.332], [8.249, 5.819, 18.674], [0.89, 4.391, 24.754], [0.336, 6.239, 19.996], [3.699, 7.894, 24.696], [6.401, 0.876, 19.542], [10.241, 2.644, 24.33], [1.621, 5.369, 15.576], [7.96, 4.436, 21.14], [9.148, 9.812, 20.585], [6.466, 9.642, 22.934], [8.989, 6.145, 22.745], [1.496, 7.959, 18.03], [5.534, 9.128, 15.983], [10.055, 3.783, 19.388], [3.505, 5.744, 15.803], [3.628, 8.152, 14.436], [1.933, 1.585, 15.176], [9.066, 3.878, 13.996], [10.462, 1.061, 14.325], [9.405, 8.046, 14.414], [6.124, 1.056, 16.417], [3.52, 2.155, 16.519], [9.462, 5.813, 15.879], [1.257, 7.204, 14.905], [6.635, 7.848, 18.146], [8.811, 1.107, 17.205], [0.286, 9.458, 19.609], [5.028, 4.037, 17.222]]}, "structure_after_r2SCAN": {"cell_angstrom": [10.5, 10.5, 30.0], "elements": "Si Si O O Si O O Si O Si Si Si O O O O Si Si O O O O Si O O O O O Si O Si O O O O O Si O Si O Si O O O O O O O O O Si O Si Si Si Si O Si O O O O O Si Si O O O O O O Si O O O O O O Hf O O O O O Hf O O Hf O Hf O O Hf O O O Hf Hf O Hf Hf O O Hf O O O O Hf Hf O Hf Hf Hf O O O O Hf O O O O O O O Hf O Hf Hf O O Hf O O O O Hf Hf Hf O Hf O O Ra O O O Ra Dy Ra O Ra O O O O Ra Dy O Ra", "tags": "10011110111001011101001010100101101010011100011111101000111000010011101011221221211222222111112112122221121222212121111222111111212221212121112211111111111111111", "positions_angstrom": [[6.029, 3.137, 11.691], [10.06, 7.42, 6.341], [2.42, 7.739, 7.479], [3.487, 7.675, 9.575], [10.347, 0.776, 12.851], [0.626, 3.378, 9.537], [6.432, 5.928, 9.972], [6.4, 3.985, 6.887], [6.816, 0.586, 11.109], [3.165, 1.862, 11.774], [7.235, 0.814, 12.654], [7.18, 6.887, 6.035], [9.618, 8.591, 7.393], [4.737, 2.205, 11.358], [2.889, 2.609, 8.404], [0.85, 9.505, 9.913], [0.83, 3.349, 11.148], [7.563, 4.804, 9.621], [6.654, 5.325, 5.945], [0.222, 4.736, 11.707], [2.307, 5.9, 5.684], [6.117, 7.909, 5.304], [5.153, 5.582, 10.902], [0.992, 3.598, 6.878], [4.208, 4.641, 9.951], [8.722, 7.001, 5.475], [0.344, 7.351, 11.25], [6.251, 1.048, 8.451], [8.091, 9.01, 7.758], [5.519, 4.614, 12.164], [3.432, 8.661, 8.33], [2.471, 0.949, 10.554], [2.962, 1.219, 13.201], [0.709, 1.144, 8.325], [7.132, 3.481, 10.518], [4.889, 4.062, 7.457], [9.783, 6.046, 11.345], [2.571, 5.163, 8.158], [4.986, 8.916, 5.929], [2.74, 8.725, 11.72], [1.684, 0.256, 9.32], [0.53, 9.809, 12.466], [0.806, 8.001, 5.437], [0.138, 6.085, 7.102], [6.625, 2.439, 6.306], [6.511, 10.52, 13.863], [6.919, 2.415, 12.868], [8.808, 6.297, 12.555], [0.068, 2.046, 11.815], [8.987, 5.518, 9.977], [4.097, 8.314, 10.887], [2.778, 10.134, 8.322], [1.102, 8.786, 11.337], [1.266, 2.675, 8.212], [3.678, 4.028, 8.524], [6.469, 0.862, 6.826], [4.744, 7.018, 11.625], [6.768, 10.504, 15.542], [8.281, 10.049, 15.869], [7.447, 4.266, 8.087], [7.717, 10.283, 6.77], [4.834, 8.659, 7.535], [3.55, 8.438, 5.242], [6.386, 10.414, 9.722], [1.484, 5.181, 6.932], [7.299, 7.582, 7.52], [2.375, 3.285, 11.572], [7.616, 9.452, 9.248], [8.772, 0.405, 12.676], [5.354, 0.035, 5.902], [5.08, 9.505, 10.306], [2.321, 7.546, 5.865], [5.1, 2.246, 18.792], [7.998, 2.619, 18.909], [4.029, 4.725, 24.698], [6.474, 8.219, 24.745], [8.054, 1.206, 21.129], [6.794, 6.467, 22.933], [7.911, 1.22, 23.213], [5.412, 8.037, 20.294], [4.073, 6.464, 22.737], [3.151, 10.422, 18.816], [2.993, 8.263, 21.063], [9.328, 9.967, 22.736], [7.911, 4.718, 23.219], [9.282, 8.22, 24.694], [4.028, 1.22, 24.688], [2.662, 8.216, 23.215], [6.469, 1.215, 24.738], [4.155, 2.906, 20.56], [8.343, 10.42, 18.884], [2.989, 10.252, 16.1], [4.237, 9.839, 20.572], [8.537, 8.26, 20.869], [9.276, 1.222, 24.69], [0.731, 1.343, 17.433], [4.283, 6.448, 20.638], [10.576, 6.467, 24.322], [1.409, 3.807, 14.739], [2.662, 4.719, 23.219], [5.327, 9.965, 24.317], [6.793, 2.97, 22.931], [1.548, 9.968, 22.935], [9.56, 4.974, 17.468], [2.542, 3.022, 19.202], [6.473, 4.714, 24.749], [5.369, 1.154, 21.052], [9.321, 2.973, 22.737], [5.325, 6.466, 24.325], [2.659, 1.219, 23.218], [4.072, 2.975, 22.738], [1.752, 4.928, 19.394], [7.914, 8.217, 23.219], [9.115, 2.999, 20.545], [1.543, 6.467, 22.928], [10.503, 1.521, 20.54], [8.957, 3.367, 16.527], [5.588, 10.164, 18.828], [1.558, 1.161, 19.309], [9.28, 4.725, 24.695], [4.075, 9.965, 22.732], [1.542, 2.968, 22.928], [2.813, 1.146, 21.064], [3.282, 6.194, 18.902], [5.198, 4.644, 20.311], [2.748, 4.75, 21.14], [4.427, 0.602, 17.224], [1.102, 5.354, 17.369], [10.575, 9.967, 24.324], [9.271, 6.415, 20.57], [1.224, 8.215, 24.745], [1.218, 1.219, 24.746], [5.324, 2.968, 24.324], [8.478, 6.085, 18.739], [1.223, 4.715, 24.745], [0.609, 6.535, 19.991], [4.032, 8.218, 24.687], [6.671, 1.174, 19.543], [10.573, 2.968, 24.322], [2.047, 5.458, 15.568], [8.273, 4.738, 21.152], [9.451, 10.134, 20.573], [6.798, 9.966, 22.925], [9.322, 6.47, 22.736], [1.793, 8.235, 17.991], [5.616, 9.51, 16.093], [10.346, 4.063, 19.363], [3.916, 5.867, 15.709], [3.798, 8.413, 14.452], [2.045, 1.703, 15.327], [9.228, 3.979, 14.051], [10.56, 1.142, 14.368], [9.54, 8.104, 14.39], [6.497, 1.364, 16.385], [3.804, 2.304, 16.426], [9.124, 6.064, 15.922], [1.46, 7.17, 14.849], [7.017, 8.159, 18.126], [9.067, 1.315, 17.194], [0.567, 9.778, 19.572], [5.53, 4.16, 17.158]]}, "notes_on_the_results": {"known_limit": "Where our DFT code holds a lanthanide's 4f shell in the core, it uses pslibrary's PAW files with an added f projector. That projector was set by agreement with VASP, so a repeat in VASP isn't wholly independent. "}, "run_times": ["melt and quench of 2 cells with the learned potential PET-MAD, 64 runs (161 atoms): 2,037 to 5,938 s each on 4 vCPUs (AMD EPYC, Intel Xeon).", "r²SCAN relaxation in our DFT code, 127 runs (161 atoms): 320 to 2,757 s each on 16 vCPUs (AMD EPYC, Intel Xeon).", "HSE06 single point in our DFT code, 4 runs (161 atoms): 553 to 1,303 s each on 16 vCPUs (AMD EPYC, Intel Xeon)."]}